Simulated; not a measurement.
{"formula": "Hf2Ni9Ga", "space_group": "P4/mmm", "property": "relaxed structure and formation energy", "method": {"name": "r²SCAN", "program": "dft", "known_error": "On magnetic metals in our tests, it missed measured formation enthalpies by 0.08 eV per atom and volumes by 2% on average. Its competing phases and elements may have used any of our builds. Put on one zero, their energies agreed within 0.13 meV per atom in nine of ten, but about one magnetic run in fifty ended in another state."}, "notes": ["A learned potential took the relaxation's first steps, and DFT finished it. No distortion of lower symmetry was looked for, except any that an order of spins or orbitals brings, so the crystal may be unstable against one.", "The values with spin–orbit coupling rest on a further run, with no atom moved and the spins started along c. All the others leave it out.", "The hull is built from a list of measured and predicted phases of these elements, in the same method. Most of those were relaxed by a learned potential and then loosely by DFT, which in a few left the potential's cell as it was.", "In our tests the cohesive energies of 22 transition metals missed by 0.4 eV per atom on average, and a compound carries its elements' errors in proportion.", "The states at the Fermi level are averaged over about 0.1 eV.", "A label such as Ni1 counts that element's sites, in the structure's order.", "The formation energy is relative to hcp Hf, ferromagnetic fcc Ni and α-Ga.", "Our list of phases has no other structure of this formula, so none was compared.", "r²SCAN can give a metal moments that are too large, or that the real one lacks, and can choose the wrong order."], "caution": "Some of these results are doubtful; see the notes after them.", "structure": {"cell": {"a": 3.661, "c": 10.805}, "sites": [["Hf", "2g", 0, 0, 0.3265], ["Ni", "1c", 0.5, 0.5, 0], ["Ni", "2e", 0, 0.5, 0.5], ["Ni", "2h", 0.5, 0.5, 0.3275], ["Ni", "4i", 0, 0.5, 0.1552], ["Ga", "1a", 0, 0, 0]], "relaxed_in": "r²SCAN", "before_relaxation": {"source": "a calculated one from the Alexandria database", "space_group": "P4/mmm", "cell": {"a": 3.695, "c": 10.943}, "sites": [["Hf", "2g", 0, 0, 0.3271], ["Ni", "1c", 0.5, 0.5, 0], ["Ni", "2e", 0, 0.5, 0.5], ["Ni", "2h", 0.5, 0.5, 0.3281], ["Ni", "4i", 0, 0.5, 0.1567], ["Ga", "1a", 0, 0, 0]]}}, "values": {"formation_energy_eV_per_atom": -0.417, "energy_above_hull_meV_per_atom": 10, "cohesive_energy_eV_per_atom": 5.2, "band_gap_eV": 0.0, "states_at_fermi_level_per_eV_per_atom": 0.39, "unenhanced_sommerfeld_coefficient_mJ_per_K2_per_mol_of_atoms": 0.92, "density_g_per_cm3": 10.95, "volume_Å3_per_atom": 12.07, "magnetic_order": "ferromagnetic", "kind_of_order_is_decided_in_this_method": false, "net_moment_μB_per_formula_unit": 0.54, "formation_energy_with_spin_orbit_eV_per_atom": -0.421, "band_gap_with_spin_orbit_eV": 0.0, "states_at_fermi_level_with_spin_orbit_per_eV_per_atom": 0.39, "dimensions_of_bonding": 3, "is_polar": false, "nearest_neighbours_Å": {"Ni–Ga": 2.48, "Ni–Ni": 2.48, "Hf–Ni": 2.59}, "neighbours": {"Hf": "12 Ni (4 at 2.59, 4 at 2.60 and 4 at 2.62 Å) [cuboctahedron]", "Ni1": "8 Ni at 2.48 Å and 4 Ga at 2.59 Å [cuboctahedron]", "Ni2": "8 Ni (4 at 2.59 and 4 at 2.61 Å) and 4 Hf at 2.62 Å [cuboctahedron]", "Ni3": "4 Hf at 2.59 Å and 8 Ni at 2.61 Å [cuboctahedron]", "Ni4": "8 Ni (2 at 2.48, 4 at 2.59 and 2 at 2.61 Å), 2 Ga at 2.48 Å and 2 Hf at 2.60 Å [cuboctahedron]", "Ga": "12 Ni (8 at 2.48 and 4 at 2.59 Å) [cuboctahedron]"}, "shortest_distances_of_other_pairs_Å": {"Hf–Ga": 3.53, "Hf–Hf": 3.66, "Ga–Ga": 3.66}, "lowest_mixture_of_other_formulas": [{"formula": "HfNi3", "space_group": "P6_3/mmc", "share_of_atoms": 0.667, "formation_energy_eV_per_atom": -0.501}, {"formula": "Ni3Ga", "space_group": "Pm-3m", "share_of_atoms": 0.333, "formation_energy_eV_per_atom": -0.278, "structure_is_from": "the Materials Project"}], "energy_above_that_mixture_meV_per_atom": 10}, "notes_on_the_results": {"notes": ["The relaxed crystal is itself among the listed phases, one from Alexandria.", "The magnetic order is undecided, since the lowest states are too close to rank with confidence."]}, "run_times": {"relaxation_and_ground_state": ["The learned potential PET-OMat, first guess at the structure, which DFT may not use (12 atoms): 6 s on 4 vCPUs (AMD EPYC).", "r²SCAN single point, 5 runs (12 atoms): from 18 s (324 k-points, light settings) to 36 s (400 k-points, spin-polarised, light settings) on 4 vCPUs (Intel Xeon), summing to 2.3 min.", "r²SCAN single point, 9 runs (spin-polarised): from 15 s (24 atoms, 162 k-points, light settings) to 51 s (24 atoms, 200 k-points, light settings) on 16 vCPUs (AMD EPYC), summing to 5.0 min.", "r²SCAN relaxation (12 atoms, 256 k-points, spin-polarised, 5 steps): 12 s on 16 vCPUs (AMD EPYC).", "r²SCAN single point with band energies (12 atoms, 784 k-points, bands at 156 k-points, spin-polarised): 26 s on 16 vCPUs (AMD EPYC).", "r²SCAN single point with density of states (12 atoms, 128 k-points, 1,024-point k-mesh for the density of states, spin-polarised): 14 s on 16 vCPUs (AMD EPYC).", "r²SCAN+SOC single point with density of states (12 atoms, 128 k-points, 1,024-point k-mesh for the density of states): 39 s on 16 vCPUs (AMD EPYC).", "Together these used 1.9 vCPU-hours."]}}